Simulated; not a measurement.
{"formula": "Mg6TiO8", "space_group": "Fm-3m", "property": "doping limits", "method": {"name": "r²SCAN supercells of the charged native defects, at one k-point, corrected for their size, and set against HSE06's band edges", "program": "VASP 6.6.1, with our DFT code for the band edges and the permittivity, and pydefect 0.10.1 for the correction", "known_error": "Where two crystals' limits differed by 0.75 eV or more, the one with the lower value had reached the higher measured carrier density in 26 of 26 p-type pairs, mostly against three oxides, and 36 of 47 n-type ones, and in wide gaps the limits can be too hopeful by 0.7 eV or more."}, "notes": ["The limits are from vacancies of Mg, Ti and O; interstitial Mg, Ti and O; the antisites O on Mg, O on Ti, Mg on O, Ti on O, Ti on Mg and Mg on Ti. Net charges are in brackets, with any spin. With its electrons paired, each is taken at its usual charges, or, if it has none, at growing charges of both signs, up to one that is too great for it, and beyond 4 only as far as its ions' full charges lead. Unpaired electrons are tried where one of those states has a level for them. A listed state needn't be the defect's stable one anywhere in the gap, and at a high charge may include carriers that the host traps beside it. The supercell has 90 atoms, and its images lie 10.3 Å apart. There, at one mean-value k-point, away from Γ, VASP relaxed 81 defect structures with PBEsol, and then, with r²SCAN, each defect's best at each charge that it held. A relaxation stops, often at its first step in the second functional, once it is predicted to gain under 4 meV more in the first or 8 meV in the second, and that gain is counted. One that runs out of steps may have up to 50 meV left. The size correction (after Kumagai and Oba) uses a static permittivity of 11.9.", "A limit is the Fermi level at which the first of these native defects costs nothing, and says nothing of whether a dopant dissolves or is shallow.", "The remaining notes are on the crystal's structure and ground state.", "In a wide-gap oxide of Ti, V, Nb, Ta, Mo or W, the gap in r²SCAN is typically 0 to 15% below the measured edge of absorption, by our tests."], "caution": "Some of these results are doubtful; see the notes after them.", "structure": {"cell": {"a": 8.427}, "sites": [["Mg", "24d", 0, 0.25, 0.25], ["Ti", "4a", 0, 0, 0], ["O", "8c", 0.25, 0.25, 0.25], ["O", "24e", 0.2319, 0, 0]], "relaxed_in": "r²SCAN", "starting_structure": "a calculated one, made by putting other elements into a structure from the Materials Project or the Crystallography Open Database and relaxing it with the learned potential PET-OMat"}, "values": {"host_band_gap_eV": 5.47, "p_type_limit_above_valence_band_eV": 2.49, "n_type_limit_below_conduction_band_eV": 0.35, "growth_for_these_limits": "the best for each doping", "are_only_lower_bounds": true}, "ground_state": {"method": "r²SCAN", "program": "our DFT code", "energy_above_hull_meV_per_atom": 32, "magnetic_order": "none"}, "notes_on_the_results": {"notes": ["Aligned by the mean electrostatic potential, HSE06's valence-band top lies 0.80 eV below r²SCAN's, and its conduction-band bottom 0.55 eV above r²SCAN's, whose gap is 4.12 eV with the supercell's settings. HSE06 can make a gap this wide too narrow, and both limits too hopeful. In our tests the limits were up to 0.7 eV too hopeful in main-group oxides and nitrides, and the gaps fell shortest in salts, while those of titanates and a tantalate were about right. The chemical potentials are bounded by the crystal's competing phases, calculated in our DFT code with r²SCAN at 0 K, and by O₂ at 1000 K and 1 bar, with free energies from CODATA and the NIST-JANAF tables. Any lower form of its own formula is ignored. These energies put the crystal 32 meV per atom above its competing phases of other formulas, so it is taken as level with them, which narrows the chemical potentials' range or fixes them.", "p-type limit: 2.49 eV, counted from the valence-band top into the gap. With the Fermi level there, interstitial Mg (2+) costs nothing. This is with chemical potentials, counted from the elements at 0 K, of −4.85 eV for Mg, −8.06 eV for Ti and −1.10 eV for O, in equilibrium with O₂ gas at 1000 K and 1 bar, solid MgO from the Materials Project and solid MgTiO₃ from the Materials Project.", "In that growth, with the Fermi level at the valence-band top, the formation energies, in the order in which the donors would pin it, are −4.97 eV for interstitial Mg (2+), −8.05 eV for interstitial Ti (4+), −3.21 eV for Ti on Mg (2+), −4.33 eV for interstitial Ti (3+, spin 1/2), −4.41 eV for Mg on O (4+), −6.24 eV for Ti on O (6+), −4.30 eV for Ti on O (5+, spin 1/2), −2.19 eV for Mg on O (3+, spin 1/2), −1.18 eV for the O vacancy (2+), −1.74 eV for Ti on O (4+), 0.07 eV for Ti on Mg (+, spin 1/2), 1.43 eV for Ti on O (3+, spin 1/2), 0.99 eV for Mg on O (2+), 1.83 eV for the O vacancy (+, spin 1/2), 4.43 eV for O on Mg (2+), 5.29 eV for Ti on O (2+, spin 1), 4.64 eV for O on Mg (+, spin 1/2) and 10.25 eV for Ti on O (+, spin 3/2). For a lower form of Ti on O (6+) there is only a rough estimate from PBEsol, by which it would pin the Fermi level later. Interstitial Mg (2+) has 6 O at 2.13 Å.", "n-type limit: 0.35 eV, counted from the conduction-band bottom into the gap. With the Fermi level there, the Mg vacancy (2−) costs nothing. This is with chemical potentials, counted from the elements at 0 K, of −1.30 eV for Mg, −0.96 eV for Ti and −4.65 eV for O, in equilibrium with solid MgO from the Materials Project, solid MgTiO₃ from the Materials Project and solid TiO from the Materials Project.", "In that growth, with the Fermi level at the conduction-band bottom, the formation energies, in the order in which the acceptors would pin it, are −0.70 eV for the Mg vacancy (2−), −0.49 eV for Mg on Ti (2−), 2.43 eV for the Ti vacancy (4−), 4.39 eV for the Ti vacancy (3−, spin 1/2), 8.65 eV for O on Ti (4−), 5.13 eV for interstitial O (2−), 5.89 eV for O on Mg (2−), 3.20 eV for Mg on Ti (−, spin 1/2), 10.49 eV for O on Ti (3−, spin 1/2), 5.79 eV for interstitial O (−, spin 1/2), 13.13 eV for O on Ti (2−), 9.12 eV for O on Mg (−, spin 1/2) and 15.99 eV for O on Ti (−, spin 1/2). Around the Mg vacancy (2−), its 6 nearest O (at first 2.11 Å away) move about 0.15 Å outwards.", "O on Mg (4+), O on Mg (3+), O on Ti (2+) and O on Ti (+) are left out, since each doesn't hold that charge here, and takes electrons from the valence band or from distant atoms. Mg on O (2−), Ti on O (2−) and Ti on O (−) are left out, since each doesn't hold that charge here, and gives electrons to the conduction band or to distant atoms. O on Mg (4−), O on Ti (6−) and Mg on O (−) are left out, since each gave no energy, so a limit may in truth lie deeper in the gap. Whether a defect holds a charge was tested only in PBEsol or r²SCAN, so a state that is left out might be held with the Fermi level between r²SCAN's band edge and HSE06's. The n-type limit lies beyond r²SCAN's own band edge, so such a state could pin the Fermi level sooner. One of the runs for each of O on Ti (4−) and Ti on O (2−) gave no usable energy, so a cheaper form may have been missed. A hole or an electron in a wide orbital that is made of a band's own states is taken to move with that band's edge from r²SCAN to HSE06. The formation energies above include that change, which is 0.55 eV for Ti on O (+, spin 3/2).", "A self-trapped electron in the perfect crystal, which isn't counted here, costs nothing with the Fermi level 0.86 eV below the conduction-band bottom, so by this method it pins the Fermi level there first."]}, "run_times": {"this_property": ["Our DFT code, r²SCAN single point (15 atoms, 4×4×4 k-mesh): 7 s on 4 vCPUs (AMD EPYC).", "Our DFT code, HSE06 single point with band energies (15 atoms, 4×4×4 k-mesh, bands at 1 k-point): 16 s on 16 vCPUs (AMD EPYC).", "Our DFT code, r²SCAN single point with band energies (15 atoms, 5×5×5 k-mesh, bands at 4 k-points): 6 s on 4 vCPUs (AMD EPYC).", "Our DFT code, r²SCAN DFPT Γ-point phonons, permittivity and Born charges with their ground state (15 atoms, 4×4×4 k-mesh, further k-points of its own for the field's response): 20 s on 16 vCPUs (AMD EPYC).", "pydefect, finite-size charge corrections, 107 runs: 2 to 4 s each on 4 vCPUs, summing to 4.3 min.", "Its runs, timed or not, include those on the perfect crystal, and any on an element, but not those behind its hull of competing phases."]}}